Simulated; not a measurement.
{"formula": "ScTa6C3S6", "space_group": "C2/m", "property": "relaxed structure and formation energy", "method": {"name": "r²SCAN", "program": "dft", "known_error": "On compounds other than oxides and halides in our tests, it missed measured formation enthalpies by 0.06 eV per atom and volumes by 1.6% on average. Its competing phases and elements may have used any of our builds. Put on one zero, their energies agreed within 0.13 meV per atom in nine of ten, but about one magnetic run in fifty ended in another state."}, "notes": ["A learned potential took the relaxation's first steps, and DFT finished it. No distortion of lower symmetry was looked for, except any that an order of spins or orbitals brings, so the crystal may be unstable against one.", "The values with spin–orbit coupling rest on a further run, with no atom moved. All the others leave it out.", "The hull is built from a list of measured and predicted phases of these elements, in the same method. Most of those were relaxed by a learned potential and then loosely by DFT, which in a few left the potential's cell as it was.", "In our tests the cohesive energies of 22 transition metals missed by 0.4 eV per atom on average, and a compound carries its elements' errors in proportion.", "The states at the Fermi level are averaged over about 0.1 eV.", "A label such as Ta1 counts that element's sites, in the structure's order.", "Our list of phases has no other structure of this formula, so none was compared."], "structure": {"cell": {"a": 5.765, "b": 9.983, "c": 9.083, "beta": 102.24}, "sites": [["Sc", "2a", 0, 0, 0], ["Ta", "4i", 0.125, 0, 0.3759], ["Ta", "8j", 0.1248, 0.3335, 0.3738], ["C", "2d", 0, 0.5, 0.5], ["C", "4h", 0, 0.1681, 0.5], ["S", "4i", 0.2735, 0, 0.8128], ["S", "8j", 0.2303, 0.1679, 0.188]], "relaxed_in": "r²SCAN", "before_relaxation": {"source": "a guess, made by putting other elements into another crystal's structure, and relaxing or resizing it with learned potentials", "space_group": "C2/m", "cell": {"a": 5.786, "b": 10.018, "c": 9.042, "beta": 102.29}, "sites": [["Sc", "2a", 0, 0, 0], ["Ta", "4i", 0.1247, 0, 0.3753], ["Ta", "8j", 0.1245, 0.3336, 0.3733], ["C", "2d", 0, 0.5, 0.5], ["C", "4h", 0, 0.1676, 0.5], ["S", "4i", 0.2733, 0, 0.8127], ["S", "8j", 0.2303, 0.1678, 0.1877]]}}, "values": {"formation_energy_eV_per_atom": -1.206, "energy_above_hull_meV_per_atom": 18, "cohesive_energy_eV_per_atom": 6.98, "band_gap_eV": 0.0, "states_at_fermi_level_per_eV_per_atom": 0.24, "unenhanced_sommerfeld_coefficient_mJ_per_K2_per_mol_of_atoms": 0.56, "density_g_per_cm3": 8.84, "volume_Å3_per_atom": 15.96, "magnetic_order": "none", "formation_energy_with_spin_orbit_eV_per_atom": -1.201, "band_gap_with_spin_orbit_eV": 0.0, "states_at_fermi_level_with_spin_orbit_per_eV_per_atom": 0.24, "dimensions_of_bonding": 3, "is_polar": false, "nearest_neighbours_Å": {"Ta–C": 2.22, "Ta–S": 2.53, "Sc–S": 2.55}, "neighbours": {"Sc": "6 S at 2.55 Å [ScS₆ octahedron, angles 82 to 98°]", "Ta1 and Ta2": "3 C at 2.22 Å, 3 S at 2.53 to 2.56 Å and 3 Ta at 2.92 to 2.95 Å [TaC₃S₃ octahedron, angles 82 to 98°]", "C1 and C2": "6 Ta at 2.22 Å", "S1 and S2": "3 Ta at 2.53 to 2.56 Å and 1 Sc at 2.55 Å"}, "shortest_distances_of_other_pairs_Å": {"Sc–Ta": 3.34}, "lowest_mixture_of_other_formulas": [{"formula": "ScTa3S6", "space_group": "P6_322", "share_of_atoms": 0.625, "formation_energy_eV_per_atom": -1.546, "structure_is_from": "our own calculations"}, {"formula": "TaC", "space_group": "Fm-3m", "share_of_atoms": 0.375, "formation_energy_eV_per_atom": -0.688, "structure_is_from": "the Materials Project"}], "energy_above_that_mixture_meV_per_atom": 18}, "notes_on_the_results": {"notes": ["Through its 6 S, Sc shares faces with 2 Ta, and corners with 12 Ta. Through its 3 C and 3 S, Ta1 shares a face with 1 Sc, edges with 9 Ta, and corners with 3 Ta (Ta–C–Ta 179 to 180°). Through its 3 C and 3 S, Ta2 shares edges with 9 Ta, and corners with 3 Sc and 3 Ta (Ta–C–Ta 179 to 180°).", "The formation energy is relative to hcp Sc (ferromagnetic in r²SCAN, unlike the real metal; the moments lower that metal by about 40 meV per Sc atom), bcc Ta, graphite and orthorhombic S₈.", "The relaxed crystal is itself among the listed phases, one built by analogy with a form of TiTa₆C₃S₆.", "No lower state came from starting with parallel spins."]}, "run_times": {"relaxation_and_ground_state": ["The learned potential PET-MAD, first guess at the structure, which DFT may not use (16 atoms): 12 s on 4 vCPUs (AMD EPYC).", "r²SCAN single point, 2 runs (16 atoms): 15 s (135 k-points, light settings) and 19 s (45 k-points, spin-polarised) on 4 vCPUs (AMD EPYC).", "r²SCAN single point, 3 runs (16 atoms): from 7 s (135 k-points, spin-polarised, light settings) to 12 s (384 k-points) on 16 vCPUs (AMD EPYC), summing to 26 s.", "r²SCAN relaxation, 2 runs (16 atoms): 13 s (168 k-points, 5 steps) and 23 s (384 k-points, 4 steps) on 16 vCPUs (AMD EPYC).", "r²SCAN single point with band energies (16 atoms, 196 k-points, bands at 264 k-points): 18 s on 16 vCPUs (AMD EPYC).", "r²SCAN single point with density of states (16 atoms, 75 k-points, 600-point k-mesh for the density of states): 15 s on 16 vCPUs (AMD EPYC).", "r²SCAN+SOC single point with density of states (16 atoms, 75 k-points, 600-point k-mesh for the density of states): 43 s on 16 vCPUs (AMD EPYC).", "Together these used 40 vCPU-minutes."]}}